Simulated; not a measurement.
{"formula": "Gd3GaO", "space_group": "Pm-3m", "property": "magnetic moments under pressure", "method": {"name": "r²SCAN, from cells of slightly less and more volume with the shape and atoms relaxed, at 0 K", "program": "dft", "known_error": "In our tests of r²SCAN on three strongly magnetic metals, the net moment's fall with pressure was within 12% of the measured one in two of them, but three times too small in YFe₂, and in 29 crystals whose d ln m/d ln V was 1 or more, another meta-GGA found no magnetic order in half, and typically differed by a factor of two in the rest."}, "notes": ["The remaining notes are on the crystal's structure and ground state.", "r²SCAN can choose the wrong magnetic order in a metal."], "caution": "The crystal's structure or ground state is in some doubt; see the notes after the results.", "values": {"log_moment_slope_with_log_volume": 0.08, "hydrostatic_bulk_modulus_GPa": 85.3}, "structure": {"cell": {"a": 4.755}, "sites": [["Gd", "3c", 0, 0.5, 0.5], ["Ga", "1a", 0, 0, 0], ["O", "1b", 0.5, 0.5, 0.5]], "relaxed_in": "r²SCAN", "starting_structure": "a calculated one, made by putting other elements into a structure from the Materials Project or the Crystallography Open Database and relaxing it with the learned potential PET-OMat"}, "ground_state": {"method": "r²SCAN", "program": "dft", "energy_above_hull_meV_per_atom": 55, "magnetic_order": "antiferromagnetic"}, "notes_on_the_results": {"notes": ["With 2% less and more volume (steps of 0.02 in ln V), and the shape and atoms relaxed, in the same magnetic order, the pressure changes by +1.78 and −1.63 GPa, which is a bulk modulus of 85.3 GPa.", "The integral of the spin density's size, which is 4.50 μB per atom, changes by −0.16% when squeezed and by +0.16% when stretched, so d ln m/d ln V is 0.08.", "The remaining notes are on the crystal's structure and ground state.", "In its magnetic order, a distortion strains the crystal by up to 1.5%, which is averaged out in the structure that is given."]}, "run_times": {"this_property": ["r²SCAN relaxation in a fixed cell, 7 runs (10 atoms, 432 k-points, spin-polarised, 1 step): 11 to 15 s each on 16 vCPUs (AMD EPYC), summing to 94 s."]}}